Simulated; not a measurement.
{"formula": "Nb5Sn2Ge", "space_group": "I4/mcm", "property": "electric field gradients and quadrupole couplings", "method": {"name": "r²SCAN", "program": "dft", "known_error": "In our tests on 74 crystals, 83 quadrupole couplings of various elements lay typically 10% from the measured ones, and within 25% four times in five, though small ones can be far off."}, "notes": ["Spin–orbit coupling is left out, which can move the gradients at and beside Sn. In our tests it moved some heavy elements' by next to nothing, and Bi's in Bi₂Se₃ by over half."], "caution": "Some of these results are doubtful; see the notes after them.", "values": {"sites": null}, "structure": {"cell": {"a": 10.638, "c": 5.184}, "sites": [["Nb", "4b", 0, 0.5, 0.25], ["Nb", "16k", 0.0706, 0.2173, 0], ["Sn", "8h", 0.169, 0.669, 0], ["Ge", "4a", 0, 0, 0.25]], "relaxed_in": "r²SCAN", "starting_structure": "a calculated one, made by putting other elements into a structure from the Materials Project or the Crystallography Open Database and relaxing it with the learned potential PET-OMat"}, "ground_state": {"method": "r²SCAN", "program": "dft", "energy_above_hull_meV_per_atom": 0, "magnetic_order": "none"}, "notes_on_the_results": {"notes": ["The gradients are for atoms at rest. Vzz is the tensor's principal value of largest size, in 10²¹ V/m², and η its asymmetry. C_Q is the size of eQVzz/h, for ⁹³Nb, which has spin 9/2 and Q = −320 mb (Stone, IAEA, INDC(NDS)-0833, 2021). A site's number counts its element's sites in the structure's order. None is given as a value, since a gradient at Nb didn't settle.", "The gradient at Nb1 didn't settle, since its Vzz of about −0.25 changes by 0.37 on a coarser mesh of k-points.", "At Nb2, Vzz = +1.61 at right angles to c and η = 0.91, so ⁹³Nb has C_Q = 12.5 MHz and its highest NQR line at 1.93 MHz.", "By Löwdin's projections, Nb2's d orbitals hold 4.39 electrons, and dxy + dx²−y² − (dxz + dyz)/2 − dz² is +0.06, with z along the axis of Vzz. These counts move charge from anions to cations, so they compare only between sites with like neighbours, and to about 0.03 electron. A positive imbalance makes Vzz more positive, but uneven p orbitals, which aren't counted, often outweigh it.", "Vzz at other sites: Sn +11.6, Ge +10.6.", "At another element's site that isn't called unsure, a coarser mesh of k-points may change the gradient by up to a quarter, or by 0.04 × 10²¹ V/m² where it is small."]}, "run_times": {"this_property": ["r²SCAN single point with electric field gradients (16 atoms, 648 k-points): 9 s on 16 vCPUs (AMD EPYC).", "r²SCAN single point with electric field gradients (16 atoms, 320 k-points): 34 s on 4 vCPUs (AMD EPYC).", "r²SCAN single point (16 atoms, 320 k-points): 42 s on 4 vCPUs (AMD EPYC).", "Together these used 7.5 vCPU-minutes."]}}